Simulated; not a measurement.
{"formula": "AlTi3N4", "space_group": "Pm-3m", "property": "dilute substitutional solute", "of": {"solute": "Co"}, "method": {"name": "r²SCAN supercell, relaxed in a fixed cell and corrected for its strain", "program": "dft", "known_error": "In pure non-magnetic metals, plain r²SCAN missed 22 measured heats of solution by 0.13 eV on average and up to 0.5, 32 changes of volume by 0.6 Å³ and up to 3.8, with transition metals' the worst, and 18 bindings with a vacancy by 0.07 eV and up to 0.2, and all three heats at saturation were 0.3 to 0.7 eV too high; no compound was checked."}, "notes": ["One atom of Co took the place of one of Al or Ti or N in a supercell of 72 atoms that repeats every 9.4 Å, and the atoms were relaxed in the fixed cell. Each of four unlike sites was calculated.", "No site between the atoms was calculated. Each relaxation kept its starting symmetry, so a lower form with less would have been missed. Zero-point motion and the entropy of vibrations are left out.", "An element's sites are numbered in the order in which the structure lists them."], "structure": {"cell": {"a": 4.201}, "sites": [["Al", "1a", 0, 0, 0], ["Ti", "3c", 0, 0.5, 0.5], ["N", "1b", 0.5, 0.5, 0.5], ["N", "3d", 0.5, 0, 0]], "relaxed_in": "r²SCAN", "starting_structure": "an ordered model of a disordered alloy, made by putting other elements into a structure from the Materials Project or the Crystallography Open Database and relaxing it with the learned potential PET-OMat"}, "values": {"replaces": "Al", "heat_of_solution_from_its_element_eV": -1.95, "chemical_potential_of_the_replaced_atom_for_that_heat_from_its_element_eV": -2.23, "heat_of_solution_at_saturation_eV": -1.95, "change_of_volume_Å3_per_solute_atom": 0.8, "solute_moment_μB": 2.0}, "ground_state": {"method": "r²SCAN", "program": "dft", "energy_above_hull_meV_per_atom": 169, "magnetic_order": "none"}, "notes_on_the_results": {"notes": ["Its heat of solution on Al is −1.95 eV, counted from ferromagnetic fcc Co (space group Fm-3m, lower in r²SCAN than its usual form), so dissolving it gives off heat. That is for the growth of the host that favours the solute most, with a chemical potential, counted from the element at 0 K, of −2.23 eV for Al, in equilibrium with N₂ gas at 1000 K and 1 bar and solid TiN from the Materials Project. It would be 0.58 eV on Ti, 2.91 eV on N2 and 3.13 eV on N1, in the growth that favours each. So those differences aren't site preferences. In a growth in which the host is poorest in Al, the Co prefers the site of Al to that of Ti by 2.54 eV. In a growth in which the host is poorest in Ti, the Co prefers the site of Al to that of Ti by 2.54 eV. In a growth in which the host is poorest in N, the Co prefers the site of Al to that of Ti by 2.54 eV. None of the compounds of Co that were calculated would form first in that growth, so the heat at saturation is the same. With little or no cost even then, it may dissolve far beyond the dilute limit, or form a compound that isn't listed. The host lies 169 meV per atom above its competing phases, which set the chemical potentials. Its own atoms' are on average that much higher, and one element's may be several times that, which would shift the heats. r²SCAN puts the magnetic metal Co too low in energy beside many of its compounds, so a heat that is counted from it may be some tenths of an eV too high, above all where the solute loses its moment.", "Relaxing moves the nearest atoms: 6 N by 0.14 Å outwards on average. By the cell's stress and the host's bulk modulus, each atom of Co would swell the crystal by 0.8 Å³, or 9% of a mean atom's volume. The Co has a moment of 1.97 μB. A real solute's may fluctuate or be screened, which this calculation can't show, and its size and heat depend on it. The cell has a net moment of 2.47 μB, along the solute's."]}, "run_times": {"this_property": ["Choice of a supercell: 2 s on 16 vCPUs (AMD EPYC).", "r²SCAN single point (8 atoms, 1,944 k-points): 44 s on 4 vCPUs (AMD EPYC).", "r²SCAN single point, 10 runs: from 16 s (8 atoms, 1,944 k-points) to 5.4 min (72 atoms, 6×6×6 k-mesh, spin-polarised) on 16 vCPUs (AMD EPYC), summing to 15 min.", "r²SCAN relaxation in a fixed cell, 14 runs (72 atoms, 3×3×3 k-mesh): from 17 s (4 steps) to 1.8 min (spin-polarised, 6 steps) on 16 vCPUs, summing to 12 min.", "Together these used 7.3 vCPU-hours.", "Its runs, timed or not, include those on the perfect crystal, but not any shared ones behind its elements' energies and its competing phases."]}}